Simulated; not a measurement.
{"formula": "MgInGaS4", "space_group": "Imma", "property": "elastic stiffness", "method": {"name": "r²SCAN, from the stresses under strains of about 1% with the atoms relaxed, at 0 K", "program": "dft", "known_error": "In our tests of r²SCAN on semiconductors and insulators without moments, the bulk modulus was typically 6% from the measured one (167 crystals), and the shear modulus 4%, mostly too high (57)."}, "notes": ["The constants are the independent ones, in Voigt's notation, with x along a and y in the plane of a and b.", "The first three moduli are a polycrystal's, as Hill's means of Reuss's and Voigt's bounds, and they give the sound speeds and the Debye temperature. The hydrostatic bulk modulus is a single crystal's, in the limit of zero pressure. The minimum conductivity is Cahill's estimate of what vibrations alone would carry in the same solid fully disordered, at high temperature, and isn't the crystal's.", "An elastically stable crystal can still have unstable vibrations.", "The remaining notes are on the crystal's structure and ground state.", "The gap in r²SCAN is typically 20 to 30% too narrow, by our tests."], "structure": {"cell": {"a": 7.375, "b": 7.459, "c": 10.457}, "sites": [["Mg", "4c", 0.25, 0.25, 0.25], ["In", "4a", 0, 0, 0], ["Ga", "4e", 0, 0.25, 0.6342], ["S", "8h", 0, 0.0101, 0.2484], ["S", "8i", 0.2492, 0.25, 0.0039]], "relaxed_in": "r²SCAN", "starting_structure": "a calculated one from the Alexandria database"}, "values": {"bulk_modulus_GPa": 80.4, "shear_modulus_GPa": 38.2, "young_modulus_GPa": 99.0, "poisson_ratio": 0.29, "elastically_stable": true, "elastic_constants_GPa": {"C11": 134, "C12": 38.7, "C13": 62.4, "C22": 144, "C23": 64.2, "C33": 115, "C44": 51.8, "C55": 48.6, "C66": 25.2}, "density_g_per_cm3": 3.89, "hydrostatic_bulk_modulus_GPa": 80.4, "bulk_modulus_bounds_GPa": [80.4, 80.4], "shear_modulus_bounds_GPa": [36.1, 40.3], "universal_anisotropy_index": 0.58, "bulk_over_shear_modulus": 2.1, "young_moduli_along_x_y_z_GPa": [101, 108, 70.0], "linear_compressibilities_along_x_y_z_per_TPa": [4.4, 3.94, 4.11], "longitudinal_sound_speed_km_per_s": 5.81, "transverse_sound_speed_km_per_s": 3.13, "mean_sound_speed_km_per_s": 3.5, "debye_temperature_K": 380, "minimum_lattice_thermal_conductivity_W_per_m_K": 0.9}, "ground_state": {"method": "r²SCAN", "program": "dft", "energy_above_hull_meV_per_atom": 36, "magnetic_order": "none"}, "run_times": {"this_property": ["r²SCAN relaxation in a fixed cell for the elastic constants, 7 runs (14 atoms, 4×4×4 k-mesh): from 6 s (1 step) to 12 s (4 steps) on 16 vCPUs (AMD EPYC), summing to 70 s."]}}